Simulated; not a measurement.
{"formula": "CdGaCl5", "space_group": "C2/c", "property": "refractive index and optical absorption", "method": {"name": "r²SCAN+rVV10 by independent particles, moved to HSE06's gap, without excitons, local fields, phonons or spin–orbit coupling", "program": "dft", "known_error": "In our tests on 54 crystals with direct gaps over 1.2 eV, it missed the refractive index measured below the gap by 3% on average, while Abbe numbers were about a quarter too high, and absorption near the edge was often only half the measured."}, "notes": ["The onsets rest on HSE06's gap, which is too narrow in such halides, and leave out excitons, which lower a real edge and so take back part of that error. In our tests on five, that gap lay from 1.5 eV under the measured edge of absorption to 0.3 above it.", "The remaining notes are on the crystal's structure and ground state.", "The gap of a halide in r²SCAN+rVV10 is typically 25 to 35% too narrow, by our tests."], "values": {"refractive_index_at_long_wavelengths": 1.77, "electronic_permittivity": 3.12, "refractive_index_at_589_nm": 1.8, "refractive_index_at_589_nm_by_polarisation": {"at 15° from a": 1.78, "along b": 1.79, "at 13° from c": 1.83}, "birefringence_at_long_wavelengths": 0.045, "birefringence_at_589_nm": 0.049, "abbe_number": 33, "onset_of_direct_absorption_at_1_per_μm_eV": 4.46, "onset_above_band_gap_eV": 0.34, "onset_of_direct_absorption_at_10_per_μm_eV": 5.44, "direct_absorption_at_589_nm_per_μm": 0, "efficiency_of_an_ideal_solar_cell_0.5_μm_thick_by_direct_absorption_percent": 0.0}, "structure": {"cell": {"a": 9.785, "b": 9.332, "c": 9.459, "beta": 117.84}, "sites": [["Cd", "4a", 0, 0, 0], ["Ga", "4e", 0, 0.4108, 0.25], ["Cl", "4e", 0, 0.9124, 0.25], ["Cl", "8f", 0.0247, 0.2864, 0.4557], ["Cl", "8f", 0.1972, 0.4419, 0.8374]], "relaxed_in": "r²SCAN+rVV10", "starting_structure": "a calculated one from the Alexandria database"}, "ground_state": {"method": "r²SCAN+rVV10", "program": "dft", "energy_above_hull_meV_per_atom": 52, "magnetic_order": "none"}, "notes_on_the_results": {"notes": ["Every transition is moved up by 0.78 eV, which makes the least direct gap 4.13 eV, as in HSE06. That is also its band gap.", "The transition across r²SCAN+rVV10's least direct gap, at Γ, is forbidden or nearly so: its Kane energy 2|p|²/m is under 0.01 eV. The first transition at that point whose mean Kane energy is 1 eV or more lies 0.41 eV higher.", "Direct absorption that is under 1 per μm, but can still matter in a thick piece, begins at the least direct gap of 4.13 eV.", "Some polarisation reaches 1 per μm at 4.34 eV, and at 4.67 eV all of them do, a spread of 0.33 eV. The first polarisation lies nearly perpendicular to the bc plane and the last at 3° from c, 88° apart.", "Up to 11 eV, the mean ε₂, smoothed by 0.1 eV, has peaks of 2.4 at 7.2 eV and 4.0 at 9.3 eV."]}, "run_times": {"this_property": ["HSE06 single point with band energies (14 atoms, 18 k-points, bands at 5 k-points): 15 s on 16 vCPUs (Intel Xeon).", "r²SCAN+rVV10 single point with independent-particle optics (14 atoms, 45 k-points, 137 bands, k·p interpolation between the k-points): 80 s on 4 vCPUs (Intel Xeon).", "r²SCAN+rVV10 single point with independent-particle optics (14 atoms, 45 k-points, 1 k-point for the optics, 30 empty bands): 30 s on 4 vCPUs (Intel Xeon).", "Together these used 11 vCPU-minutes."]}}